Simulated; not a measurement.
{"formula": "BaAu2Si2", "space_group": "I4/mmm", "property": "electric field gradients and quadrupole couplings", "method": {"name": "r²SCAN", "program": "dft", "known_error": "These runs use's own PAW data, which differ from the ground state's."}, "notes": ["The gradients are for atoms at rest. Vzz is the tensor's principal value of largest size. A coupling is the size of eQVzz/h, for the isotope's tabulated quadrupole moment Q (Stone, IAEA, INDC(NDS)-0833, 2021).", "Spin–orbit coupling is left out, which can move the gradients at and beside Au. In our tests it moved some heavy elements' by next to nothing, and Bi's in Bi₂Se₃ by over half."], "caution": "Some of these results are doubtful; see the notes after them.", "values": {"sites": {"Ba": {"Vzz_1e21_V_per_m2": null}, "Au": {"Vzz_1e21_V_per_m2": -2.94, "asymmetry": 0.0, "Vzz_axis": "along c", "isotope": "197Au", "quadrupole_coupling_size_MHz": 38.9, "highest_NQR_line_MHz": 19.4}, "Si": {"Vzz_1e21_V_per_m2": 1.03, "asymmetry": 0.0}}}, "structure": {"cell": {"a": 4.571, "c": 10.194}, "sites": [["Ba", "2a", 0, 0, 0], ["Au", "4d", 0, 0.5, 0.25], ["Si", "4e", 0, 0, 0.3789]], "relaxed_in": "r²SCAN", "starting_structure": "a calculated one, made by putting other elements into a structure from the Materials Project or the Crystallography Open Database and relaxing it with the learned potential PET-OMat"}, "ground_state": {"method": "r²SCAN", "program": "dft", "energy_above_hull_meV_per_atom": 59, "magnetic_order": "none"}, "notes_on_the_results": {"notes": ["In 10²¹ V/m², Vzz comes out as −0.27 (asymmetry 0.00) at Ba. That isn't given as a value, since it changes much with the k-points.", "By Löwdin's projections in the DFT code, Au's d orbitals hold 9.60 electrons, and dxy + dx²−y² − (dxz + dyz)/2 − dz² is +0.01, with z along the axis of Vzz. These counts move charge from anions to cations, so they compare only between sites with like neighbours, and to about 0.03 electron. A positive imbalance makes Vzz more positive, but uneven p orbitals, which aren't counted, often outweigh it.", "The gradient at Au is less sure than the known error says. Those of linear gold(I) were 11 to 38% too small, and those of square-planar gold(III) up to 1.9 mm/s off, most of all where the measured one is near zero.", "At Si, a coarser mesh of k-points may change the gradient by up to a quarter, or by 0.04 × 10²¹ V/m² where it is small."]}, "run_times": {"this_property": ["r²SCAN single point with electric field gradients (5 atoms, 3,888 k-points): 19 s on 4 vCPUs (Intel Xeon).", "r²SCAN single point with electric field gradients on a coarser k-mesh as a check (5 atoms, 2,025 k-points): 18 s on 4 vCPUs (Intel Xeon).", "r²SCAN single point (5 atoms, 864 k-points): 14 s on 4 vCPUs (Intel Xeon).", "Together these used 3.4 vCPU-minutes."]}}